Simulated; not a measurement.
{"formula": "Rb2Co(SeO4)2·6H2O", "space_group": "P2_1/c", "property": "relaxed structure and formation energy", "method": {"name": "r²SCAN+U (U = 2.3 eV on Co)", "program": "dft", "known_error": "On oxides and halides with a U in our tests, it missed measured formation enthalpies by 0.03 eV per atom and volumes by 1% on average. Its competing phases and elements may have used any of our builds. Put on one zero, their energies agreed within 0.13 meV per atom in nine of ten, but about one magnetic run in fifty ended in another state."}, "notes": ["A learned potential took the relaxation's first steps, and DFT finished it. No distortion of lower symmetry was looked for, except any that an order of spins or orbitals brings, so the crystal may be unstable against one.", "The hull is built from a list of measured and predicted phases of these elements, in the same method. Most of those were relaxed by a learned potential and then loosely by DFT, which in a few left the potential's cell as it was.", "The energies of the metals with a U, and of O₂, F₂ and Cl₂, each have a shift that is fitted to measured formation enthalpies.", "The formation energy leaves out zero-point energy, which matters with so much hydrogen.", "A label such as H1 counts that element's sites, in the structure's order.", "The formation energy is relative to bcc Rb, Co's fitted energy, H₂ molecules, trigonal Se and O₂'s fitted energy.", "Our list of phases has no other structure of this formula, so none was compared.", "In our tests on oxides, the gap in r²SCAN with a U missed measured ones by 0.5 eV on average, and was about as often too wide as too narrow.", "r²SCAN+U can choose the wrong magnetic order, or give one to a crystal that really has none."], "caution": "Some of these results are doubtful; see the notes after them.", "structure": {"cell": {"a": 6.372, "b": 12.54, "c": 9.337, "beta": 104.7}, "sites": [["Rb", "4e", 0.3377, 0.1583, 0.6345], ["Co", "2a", 0, 0, 0], ["H", "4e", 0.0105, 0.6852, 0.6472], ["H", "4e", 0.0765, 0.5952, 0.7673], ["H", "4e", 0.092, 0.1239, 0.2447], ["H", "4e", 0.3133, 0.0862, 0.2128], ["H", "4e", 0.3287, 0.6391, 0.5264], ["H", "4e", 0.333, 0.5593, 0.3981], ["Se", "4e", 0.2733, 0.636, 0.0935], ["O", "4e", 0.0195, 0.1108, 0.8311], ["O", "4e", 0.0414, 0.6787, 0.122], ["O", "4e", 0.1644, 0.1095, 0.1659], ["O", "4e", 0.2308, 0.5656, 0.9406], ["O", "4e", 0.2913, 0.5658, 0.4921], ["O", "4e", 0.4017, 0.5599, 0.2326], ["O", "4e", 0.4304, 0.739, 0.0845]], "relaxed_in": "r²SCAN+U (U = 2.3 eV on Co)", "before_relaxation": {"source": "a measured one from the Crystallography Open Database", "space_group": "P2_1/c", "cell": {"a": 6.356, "b": 12.618, "c": 9.363, "beta": 105.24}, "sites": [["Rb", "4e", 0.3427, 0.1554, 0.6338], ["Co", "2a", 0, 0, 0], ["H", "4e", 0.006, 0.675, 0.648], ["H", "4e", 0.054, 0.6, 0.75], ["H", "4e", 0.109, 0.122, 0.22], ["H", "4e", 0.282, 0.086, 0.195], ["H", "4e", 0.336, 0.624, 0.52], ["H", "4e", 0.342, 0.554, 0.427], ["Se", "4e", 0.2679, 0.6378, 0.0939], ["O", "4e", 0.0267, 0.1095, 0.8329], ["O", "4e", 0.0385, 0.6801, 0.1228], ["O", "4e", 0.1644, 0.1099, 0.1626], ["O", "4e", 0.2231, 0.5691, 0.9417], ["O", "4e", 0.292, 0.565, 0.4948], ["O", "4e", 0.3973, 0.5625, 0.2315], ["O", "4e", 0.4256, 0.7392, 0.0853]]}}, "values": {"formation_energy_eV_per_atom": -1.219, "energy_above_hull_meV_per_atom": 0, "band_gap_eV": 3.74, "gap_is_direct": false, "least_direct_gap_eV": 3.76, "density_g_per_cm3": 2.87, "volume_Å3_per_atom": 11.64, "magnetic_order": "ferromagnetic", "kind_of_order_is_decided_in_this_method": false, "net_moment_μB_per_formula_unit": 3.0, "dimensions_of_bonding": 3, "is_polar": false, "nearest_neighbours_Å": {"H–O": 0.98, "Se–O": 1.64, "Co–O": 2.05, "Rb–O": 2.88}, "neighbours": {"Rb": "8 O at 2.88 to 3.32 Å [1 more O at 3.70 Å]", "Co": "6 O (2 at 2.05, 2 at 2.13 and 2 at 2.14 Å) [CoO₆ octahedron]", "H1, H2, H5 and H6": "1 O at 0.98 to 0.99 Å, facing 1 O at 1.69 to 1.74 Å (O–H···O 172 to 177°)", "H3 and H4": "1 O at 0.98 Å, facing 1 O at 1.79 to 1.81 Å (O–H···O 168°)", "Se": "4 O (1 at 1.64, 2 at 1.65 and 1 at 1.66 Å) [SeO₄ tetrahedron]", "O1 and O3": "2 H at 0.98 to 0.99 Å (106 to 108° apart), 1 Co at 2.13 to 2.14 Å and 1 Rb at 3.12 to 3.16 Å", "O2 and O6": "1 Se at 1.65 to 1.66 Å and 1 Rb at 2.88 to 2.95 Å", "O4 and O7": "1 Se at 1.64 to 1.65 Å and 2 Rb at 2.96 to 3.32 Å", "O5": "2 H at 0.98 Å (106° apart) and 1 Co at 2.05 Å"}, "shortest_distances_of_other_pairs_Å": {"Rb–Se": 3.67}, "lowest_mixture_of_other_formulas": [{"formula": "H2O", "space_group": "Cmc2_1", "share_of_atoms": 0.484, "formation_energy_eV_per_atom": -1.094, "structure_is_from": "the Materials Project"}, {"formula": "CoSeO4·H2O", "space_group": "C2/c", "share_of_atoms": 0.29, "formation_energy_eV_per_atom": -1.07, "structure_is_from": "the Materials Project"}, {"formula": "Rb2SeO4", "space_group": "Pnma", "share_of_atoms": 0.226, "formation_energy_eV_per_atom": -1.632, "structure_is_from": "the Materials Project"}], "energy_above_that_mixture_meV_per_atom": -11}, "measured": ["Measured at an unlisted temperature: a = 6.356 Å, b = 12.618 Å, c = 9.363 Å and β = 105.24° (Euler et al., Zeitschrift für Kristallographie - New Crystal Structures 218, 265, 2003; COD 8100422). The relaxed volume is 0.4% smaller. In the measured cell, the relaxed fractional coordinates put every atom but H within 0.07 Å of its measured place, and every H within 0.29 Å. A measured place of H is often rough, above all where it was found with X-rays, which hardly see H and put it too near the atom that it is bonded to.", "Measured: volume 11.69 Å³/atom (293 K, diffraction)."], "notes_on_the_results": {"notes": ["The lowest orders that were compared lie within 1 meV per magnetic atom of each other, so in this method the crystal would order only below about 10 K, if at all, unless other pairs of spins couple more strongly.", "Without a learned potential's first steps, DFT ends in a similar structure, which isn't clearly lower.", "The relaxed crystal is itself among the listed phases, one from the Materials Project, and the Materials Project or the COD lists a sample in its space group.", "The magnetic order is undecided, since the lowest states are too close to rank with confidence.", "Occupations of the d shells' natural orbitals, out of 1 for each spin, with U = 2.3 eV on Co: Co, majority 1.00 × 5 and minority 1.00 × 2, 0.11, 0.09, 0.02.", "The electrons with a U may settle in several states, and this is the lowest that a search found in this cell.", "The band gap runs from the top of the valence bands at the zone-boundary point k = (0.5, 0, 0) in the minority spin to the bottom of the conduction bands at Γ in the other. The least direct gap within one spin lies at Γ. Here k is in the reciprocal axes of the conventional cell."]}, "run_times": {"relaxation_and_ground_state": ["The learned potential PET-OMat, first guess at the structure, which DFT may not use (62 atoms): 14 s on 4 vCPUs (AMD EPYC).", "r²SCAN+U single point, 32 runs: from 9 s (62 atoms, 12 k-points, light settings) to 85 s (62 atoms, 63 k-points, spin-polarised) on 16 vCPUs, summing to 15 min.", "r²SCAN+U search for the lowest filling of the orbitals, 4 runs (62 atoms, 6 k-points, spin-polarised, light settings): 28 s to 6.1 min each on 16 vCPUs, summing to 13 min.", "r²SCAN+U relaxation, 3 runs (62 atoms, 12 k-points, spin-polarised): from 26 s (5 steps) to 52 s (7 steps) on 16 vCPUs (AMD EPYC), summing to 2.0 min.", "r²SCAN+U single point with band energies, 2 runs (62 atoms, 63 k-points, spin-polarised): 62 s (bands at 20 k-points) and 1.9 min (bands at 70 k-points) on 16 vCPUs (AMD EPYC).", "Together these used 8.8 vCPU-hours."]}}